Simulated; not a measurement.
{"formula": "Ca4AsTe2Cl", "space_group": "P2/m", "property": "refractive index and optical absorption", "method": {"name": "r²SCAN+rVV10 by independent particles, moved to HSE06's gap, without excitons, local fields, phonons or spin–orbit coupling", "program": "dft", "known_error": "In our tests on 54 crystals with direct gaps over 1.2 eV, it missed the refractive index measured below the gap by 3% on average, while Abbe numbers were about a quarter too high, and absorption near the edge was often only half the measured."}, "notes": ["If p, d or f levels of Te form a band edge, spin–orbit coupling mixes them, which can brighten a weak or forbidden transition, though not one that parity forbids, and can shrink the spread between polarisations.", "The onsets share the error of HSE06's gap. In our tests on 150 semiconductors to which it gave 1 to 4 eV, HSE06 missed the measured gap by 0.3 eV on average, and was up to about 1 eV too narrow in ionic ones.", "The remaining notes are on the crystal's structure and ground state.", "The gap in r²SCAN+rVV10 is typically 20 to 30% too narrow, by our tests.", "With spin–orbit coupling a gap in r²SCAN+rVV10 is usually too narrow, so it needn't be nearer the real one than the gap without."], "caution": "Some of these results are doubtful; see the notes after them.", "values": {"refractive_index_at_long_wavelengths": 2.44, "electronic_permittivity": 5.94, "refractive_index_at_589_nm": 2.68, "refractive_index_at_589_nm_by_polarisation": {"nearly perpendicular to the bc plane": 2.65, "along b": 2.67, "at 6° from c": 2.73}, "birefringence_at_long_wavelengths": 0.036, "birefringence_at_589_nm": 0.083, "abbe_number": null, "onset_of_direct_absorption_at_1_per_μm_eV": 1.84, "onset_above_band_gap_eV": 0.14, "onset_of_direct_absorption_at_10_per_μm_eV": 2.97, "direct_absorption_at_589_nm_per_μm": 1.4, "efficiency_of_an_ideal_solar_cell_0.5_μm_thick_by_direct_absorption_percent": 22.6}, "structure": {"cell": {"a": 7.45, "b": 4.362, "c": 7.508, "beta": 108.86}, "sites": [["Ca", "2m", 0.2357, 0, 0.7596], ["Ca", "2n", 0.2311, 0.5, 0.2278], ["As", "1a", 0, 0, 0], ["Te", "1f", 0, 0.5, 0.5], ["Te", "1g", 0.5, 0, 0.5], ["Cl", "1e", 0.5, 0.5, 0]], "relaxed_in": "r²SCAN+rVV10", "starting_structure": "a calculated one from the Alexandria database"}, "ground_state": {"method": "r²SCAN+rVV10", "program": "dft", "energy_above_hull_meV_per_atom": 47, "magnetic_order": "none"}, "notes_on_the_results": {"notes": ["Every transition is moved up by 0.44 eV, which makes the least direct gap 1.70 eV, as in HSE06. That is also its band gap.", "The transition across r²SCAN+rVV10's least direct gap, at Γ, is weak: its Kane energy 2|p|²/m is 0.82 eV, as a mean over polarisations. That is summed over the 2 transitions within about 0.03 eV of the lowest. The first transition at that point whose mean Kane energy is 1 eV or more lies 0.63 eV higher.", "Some polarisation reaches 1 per μm at 1.76 eV, and at 2.40 eV all of them do, a spread of 0.64 eV. The first polarisation lies at 52° from a and the last at 18° from a, 69° apart.", "Up to 9 eV, the mean ε₂, smoothed by 0.1 eV, has peaks of 6.3 at 4.1 eV and 8.2 at 5.7 eV.", "Light of 589 nm lies above the direct gap, so the index there is the real part of a complex one, which we haven't tested and which can change fast with the wavelength. The mean index rises by 0.2097 from 656 to 486 nm, for an Abbe number of 8.0, which doesn't count, since the crystal absorbs at or near those wavelengths.", "Sunlight (AM1.5G) offers 22.4 mA/cm² above the band gap of 1.70 eV, of which a film 500 nm thick on a mirror, with no reflection at its front, absorbs 17.6. With only the radiative loss of a perfect absorber with that gap, a film's efficiency would be 22.6%.", "Spin–orbit coupling, which is left out, narrows the least direct gap by 0.15 eV, and may move the onsets by as much."]}, "run_times": {"this_property": ["HSE06 single point with band energies (8 atoms, 72 k-points, bands at 4 k-points): 22 s on 16 vCPUs (Intel Xeon).", "r²SCAN+rVV10 single point with independent-particle optics (8 atoms, 80 k-points, 109 bands, k·p interpolation between the k-points): 59 s on 4 vCPUs (Intel Xeon).", "r²SCAN+rVV10 single point with independent-particle optics (8 atoms, 80 k-points, 1 k-point for the optics, 34 empty bands): 25 s on 4 vCPUs (Intel Xeon).", "Together these used 11 vCPU-minutes."]}}